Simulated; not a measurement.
{"formula": "Ca2ZnAsP", "space_group": "Cmc2_1", "property": "spin–orbit splittings at the band edges", "method": {"name": "r²SCAN with spin–orbit coupling", "program": "dft", "known_error": "In our tests on 11 semiconductors with no atom heavier than tellurium, r²SCAN's split-off energies were typically 5% under the measured ones (in Carrier and Wei, arXiv:cond-mat/0403409), while its gaps are usually too narrow, and its spin splittings have had only one test against measurement (Sakano et al., arXiv:1205.3005)."}, "notes": ["The bands, and so the gap, were made self-consistent with spin–orbit coupling, with no atom moved.", "Coordinates of k are in the reciprocal axes of the conventional cell.", "The remaining notes are on the crystal's structure and ground state.", "The gap in r²SCAN is typically 20 to 30% too narrow, by our tests."], "values": {"r²SCAN_gap_without_the_coupling_eV": 1.26, "r²SCAN_gap_with_the_coupling_eV": 1.23, "valence_top_at": "Γ", "conduction_bottom_at": "zone-boundary point k = (0, 1, 0)", "valence_split_off_energy_eV": 0.15, "valence_spin_splitting_meV": 0, "valence_spin_splitting_coefficient_α_eV_Å": 0.11, "conduction_spin_splitting_meV": 0, "conduction_spin_splitting_coefficient_α_eV_Å": "under 0.05"}, "structure": {"cell": {"a": 4.141, "b": 15.839, "c": 6.933}, "sites": [["Ca", "4a", 0, 0.0289, 0], ["Ca", "4a", 0, 0.1999, 0.3196], ["Zn", "4a", 0, 0.4071, 0.1498], ["As", "4a", 0, 0.1711, 0.7435], ["P", "4a", 0, 0.4391, 0.7925]], "relaxed_in": "r²SCAN", "starting_structure": "a calculated one from the Open Quantum Materials Database"}, "ground_state": {"method": "r²SCAN", "program": "dft", "energy_above_hull_meV_per_atom": 5, "magnetic_order": "none"}, "notes_on_the_results": {"notes": ["Without the coupling, the valence edge at Γ has three levels within 102 meV. With it, the second pair of levels there lies 80 meV lower than the first, and the third 205 meV lower. That fits one threefold level which the crystal field has split, with a split-off energy of 147 meV, though the levels' orbitals weren't examined.", "Without the coupling, the conduction edge isn't a threefold level that lies clear of the other bands, so it gets no split-off energy.", "Spins at the valence edge: the band's two branches lie within 1 meV of each other. Near Γ they part by 2αk, with a linear coefficient α of 0.11 eV Å across [0 0 1] and next to nothing along it. The spins turn the opposite way to k as k goes round the point, in Dresselhaus's pattern. Their component along any one axis makes up at most 51% of their squared length, with each direction of k weighted by its splitting squared. Rashba's pattern makes up 0% of the spins' squared length, with the same weights.", "Spins at the conduction edge: the band's two branches lie within 1 meV of each other. Near the zone-boundary point k = (0, 1, 0) they have no splitting that is linear in k, or one with a coefficient under 0.05 eV Å. The fit gives about 0.020, which is too small to be resolved here."]}, "run_times": {"this_property": ["r²SCAN+SOC single point with band energies (10 atoms, 48 k-points, with a search for the band edges over many further k-points): 50 s on 16 vCPUs (AMD EPYC)."]}}